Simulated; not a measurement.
{"material": "Ti on Ga₂AsP(110)", "family": "semiconductors under one contact", "design": {"semiconductor": "Ga2AsP", "face": "(110)", "contact": "Ti"}, "name": "Ti on Ga₂AsP(110)", "semiconductor": "Ga2AsP", "semiconductor_face": "(110)", "contact": "Ti", "contact_structure": "hcp", "contact_space_group": "P6_3/mmc", "spin": "none, so any magnetic order is left out", "terminating_element": null, "segregated_element": null, "method": "Periodic cells of alternating semiconductor and contact, each with two interfaces and its own orientation of the contact, which takes the strain. The learned potential PET-MAD chose each cell's endings and arrangement. Our DFT code then relaxed all but the semiconductor's middle in r²SCAN (PAW, 480 eV). A barrier joins r²SCAN's Fermi level to the bulk's HSE06 band edges through the electrostatic potential in that middle, with spin–orbit coupling in the valence edge. It and the interface energy are means of the cell's two interfaces. The interface energy is against the bulk semiconductor and the strained contact, whose strain energy is the learned potential's, at the chemical potentials given, which are in the middle of any range that is left free, and against the pure element for any added atoms. That with no reservoir has each cell at the potentials that favour it least, of those that the two crystals allow with the difference between the two mixed elements held as given. A relaxation has settled once its forces are under 0.12 eV/Å and the next step promises under 0.03 eV, or once they are under 0.35 eV/Å and two steps have gained under 0.03 eV.", "check_against_measurements": {"summary": "The calculated electron barriers were compared with 84 published values, for cleanly laid metals and a few silicides on 16 semiconductors, and their difference between two semiconductors under one contact was 0.42 eV off (root mean square), or 0.38 eV without two partly finished cases. Diamond, SiC, GaN and ZnO were then set aside, as their barriers had been 0.6 to 1.2 eV off in separate checks of changing the contact, and on the other eleven it was 0.30 eV off, against 0.58 eV for predicting none, with barriers that were 0.16 eV too low on average, and nearly 0.4 eV on ZnS, ZnTe and CdTe. The difference between two contacts on one III–V crystal was worse than predicting none, and so was that between two nitrides or other such compounds on Si or Ge. On Ge, counting a later comparison, six of the seven contacts that were calculated under 0.35 eV measure 0.49 to 0.60. The ordered alloys, InAs, GaSb, AlSb, AlP, BP, BAs, BeTe, CdSe, the polar faces of CdS, compound contacts on any of these but Si and Ge, hole barriers, interface energies and the effect of changing the face are unchecked.", "properties": {"electron barrier": {"bar": "missed, with an error in a change of 0.42 eV, against a bar of 0.40 and 1.50 for predicting no change, once two partly finished cases are counted", "least_change_taken_as_resolved": "0.45 eV"}}, "failed": {"a barrier's change between two contacts on one III–V crystal": "an error in a change of 0.22 eV, against a bar of 0.40 and 0.17 for predicting no change", "a barrier's change between two nitrides or other such compounds on Si or Ge": "an error in a change of 0.36 eV, against a bar of 0.40 and 0.26 for predicting no change"}}, "notes": ["arsenic's chemical potential is against its layers as r²SCAN relaxed them, which lie much further apart than in grey arsenic", "every interface is clean and at 0 K; the search lets the outer 3 to 4 Å of each crystal mix, which for a reactive metal can take up most or all of the contact, as that may be only 11 Å thick", "the search is short and can miss the lowest arrangement, and the barriers have no image lowering or band bending", "the k-mesh is shifted to leave out the zone's centre, so states at a band's very edge aren't sampled; a negative barrier means that the Fermi level lies in the band, and its size is rough", "VASP supplied the band edges' small steps from the k-mesh to the true extrema, and the spin–orbit shift", "the two mixed elements' chemical potentials differ as the energies of formation of GaAs and GaP do, or as nearly as the contact allows", "Ga₂AsP is an ordered crystal, which stands for the alloy with equal parts"], "caution": "Some of these results are doubtful; see the notes after them.", "electron_barrier_eV": 0.89, "hole_barrier_eV": 0.92, "hse06_band_gap_eV": 1.81, "interface_energy_J_per_m2": -1.23, "interface_energy_with_no_reservoir_J_per_m2": -1.06, "values_are": "means over the cells", "cells_without_a_result": 0, "barrier_standard_error_eV": 0.08, "barrier_standard_error_is": "from the 0.14 eV by which such a contact's cells usually scatter", "chemical_potentials_against_the_elements_eV": {"Ga": -0.44, "As": -0.44, "P": -0.59, "Ti": 0.0}, "cells": [{"contact_face": "(10-11)", "contact_strains_percent": [-0.9, -5.3], "area_angstrom2": 87.4, "formula": "As28Ga55P33Ti72", "electron_barrier_eV": 0.84, "hole_barrier_eV": 0.97, "interface_energy_J_per_m2": -1.3, "k_mesh": [4, 2, 1], "largest_force_eV_per_angstrom": 0.083, "relaxation_settled": true, "thickest_mixed_layer_angstrom": 4.2, "contact_atoms": 72, "contact_atoms_over_3.6_angstrom_from_the_semiconductors": 24, "structure_from_the_learned_potential": {"lattice_angstrom": [[3.93, 5.561, 0.0], [-11.791, 5.561, 0.0], [-5.06, 2.773, 40.875]], "species": ["Ti", "Ti", "Ti", "Ti", "Ti", "Ti", "Ti", "Ti", "Ti", "Ti", "Ti", "Ti", "As", "P", "P", "Ga", "Ti", "P", "Ti", "Ti", "Ti", "Ti", "Ti", "Ti", "Ti", "Ti", "As", "Ga", "Ga", "Ga", "P", "As", "Ti", "Ti", "As", "Ga", "Ti", "P", "P", "Ga", "P", "Ga", "P", "Ga", "Ga", "Ga", "Ga", "Ga", "Ga", "As", "As", "As", "As", "Ga", "P", "Ga", "P", "Ga", "P", "Ga", "P", "As", "Ga", "As", "Ga", "As", "Ga", "As", "Ga", "Ga", "P", "Ga", "P", "Ga", "P", "Ga", "P", "As", "Ga", "As", "Ga", "As", "Ga", "As", "Ga", "Ga", "P", "Ga", "P", "Ga", "P", "Ga", "P", "As", "Ga", "As", "Ga", "As", "Ga", "As", "Ga", "Ga", "P", "Ga", "P", "Ga", "P", "Ga", "P", "As", "As", "As", "Ga", "As", "Ga", "Ga", "Ga", "Ga", "P", "Ga", "Ga", "P", "P", "Ga", "P", "Ga", "As", "As", "Ga", "Ga", "Ti", "As", "Ga", "Ti", "Ti", "Ga", "As", "Ga", "P", "Ti", "Ti", "Ti", "Ti", "Ti", "Ti", "Ti", "P", "Ti", "P", "Ti", "P", "P", "Ti", "Ti", "Ti", "Ti", "Ti", "Ti", "Ti", "Ti", "Ti", "Ti", "Ti", "Ti", "Ti", "Ti", "Ti", "Ti", "Ti", "Ti", "Ti", "Ti", "Ti", "Ti", "Ti", "Ti", "Ti", "Ti", "Ti", "Ti", "Ti", "Ti", "Ti", "Ti", "Ti", "Ti", "Ti", "Ti"], "cartesian_positions_angstrom": [[-4.214, 8.221, -17.131], [-3.604, 5.467, -17.073], [1.616, 5.409, -16.911], [-9.446, 8.203, -16.843], [-0.296, 1.92, -16.866], [-1.019, 4.658, -16.873], [-6.067, 4.714, -16.738], [-6.642, 7.377, -16.604], [-8.795, 5.432, -16.286], [-3.018, 2.673, -16.279], [-7.497, 10.191, -16.202], [-1.745, 7.391, -16.149], [0.618, 3.632, -15.214], [-3.345, 9.085, -15.004], [-2.447, 5.184, -14.883], [-1.272, 0.914, -14.81], [-4.348, 6.73, -14.697], [-8.163, 7.793, -14.691], [0.021, 6.119, -14.397], [-6.934, 5.788, -14.146], [-4.65, 3.878, -14.098], [-5.895, 8.988, -14.093], [-10.414, 6.532, -13.958], [-1.352, 3.32, -13.637], [2.469, 4.124, -13.644], [-2.398, 6.137, -12.522], [-4.289, 7.856, -12.426], [2.187, 6.582, -12.343], [-8.648, 4.965, -12.231], [0.192, 5.013, -12.091], [1.127, 2.629, -12.063], [-7.403, 10.117, -12.001], [-5.425, 5.735, -11.861], [-8.13, 7.551, -11.818], [-3.262, 3.794, -11.792], [-5.983, 3.224, -11.557], [-0.962, 3.094, -10.781], [-6.344, 7.131, -10.038], [-9.922, 7.36, -10.034], [-7.456, 5.062, -10.059], [-1.843, 7.042, -9.833], [-3.789, 5.613, -9.882], [2.058, 6.76, -9.616], [-7.61, 11.192, -9.792], [0.016, 5.616, -9.723], [-5.929, 8.173, -7.926], [-1.953, 8.338, -7.834], [-9.783, 8.425, -7.891], [-1.988, 2.672, -7.736], [-7.91, 4.091, -7.899], [-3.892, 4.186, -7.87], [-7.752, 9.766, -7.845], [-0.046, 4.142, -7.799], [-7.876, 5.586, -5.927], [-5.901, 6.91, -5.919], [-3.923, 5.601, -5.892], [-1.972, 6.966, -5.897], [0.05, 0.063, -5.878], [-9.798, 6.994, -5.95], [-0.033, 5.629, -5.854], [-1.961, 1.34, -5.829], [-7.861, 4.171, -3.931], [-5.896, 8.293, -3.931], [-3.93, 4.171, -3.931], [-1.965, 8.293, -3.931], [-7.861, 9.732, -3.931], [-9.826, 8.293, -3.931], [0.0, 4.171, -3.931], [-1.965, 2.732, -3.931], [-7.861, 5.61, -1.965], [-5.896, 6.951, -1.965], [-3.93, 5.61, -1.965], [-1.965, 6.951, -1.965], [0.0, 0.049, -1.965], [-9.826, 6.951, -1.965], [0.0, 5.61, -1.965], [-1.965, 1.39, -1.965], [-7.861, 4.171, 0.0], [-5.896, 8.293, 0.0], [-3.93, 4.171, 0.0], [-1.965, 8.293, 0.0], [-7.861, 9.732, 0.0], [-9.826, 8.293, 0.0], [0.0, 4.171, 0.0], [-1.965, 2.732, 0.0], [-7.861, 5.61, 1.965], [-5.896, 6.951, 1.965], [-3.93, 5.61, 1.965], [-1.965, 6.951, 1.965], [0.0, 0.049, 1.965], [-9.826, 6.951, 1.965], [0.0, 5.61, 1.965], [-1.965, 1.39, 1.965], [-7.861, 4.171, 3.931], [-5.896, 8.293, 3.931], [-3.93, 4.171, 3.931], [-1.965, 8.293, 3.931], [-7.861, 9.732, 3.931], [-9.826, 8.293, 3.931], [0.0, 4.171, 3.931], [-1.965, 2.732, 3.931], [-7.871, 5.617, 5.863], [-5.917, 6.964, 5.937], [-3.949, 5.613, 5.866], [-1.961, 6.909, 5.838], [-0.012, 0.037, 5.932], [-9.829, 6.944, 5.9], [0.027, 5.592, 5.892], [-1.96, 1.404, 5.955], [-3.907, 4.132, 7.798], [-7.897, 4.134, 7.795], [0.023, 4.149, 7.856], [-1.969, 8.33, 7.69], [-7.883, 9.794, 7.992], [-9.798, 8.308, 7.835], [-5.97, 8.314, 7.92], [-1.923, 2.68, 8.003], [-4.082, 5.69, 9.612], [-1.943, 6.809, 9.55], [-7.888, 5.615, 9.693], [0.173, 5.575, 9.8], [-9.816, 6.952, 9.827], [-6.002, 6.996, 9.927], [-7.917, 11.214, 10.038], [-1.965, 1.531, 10.119], [-2.012, 8.385, 11.244], [-4.26, 9.402, 11.442], [-4.048, 4.345, 11.618], [-0.031, 3.966, 11.676], [-9.629, 8.462, 11.678], [-1.874, 5.744, 11.941], [-7.345, 9.991, 12.242], [-6.316, 7.474, 12.376], [-2.298, 2.813, 12.513], [-9.064, 5.972, 12.629], [-6.455, 4.85, 12.908], [0.25, 6.25, 13.174], [0.182, 1.774, 13.202], [-2.663, 7.619, 13.473], [-4.072, 5.754, 13.785], [-8.383, 8.376, 14.031], [-4.589, 9.185, 14.271], [-0.213, 4.055, 14.514], [-7.288, 10.882, 14.707], [-6.435, 6.295, 14.918], [-2.034, 1.424, 14.99], [-2.735, 3.922, 14.987], [-5.25, 3.446, 14.963], [-8.921, 6.185, 15.104], [-1.535, 6.236, 15.211], [2.118, 4.468, 15.24], [-6.566, 8.727, 15.672], [1.409, 2.299, 16.399], [-4.121, 5.148, 16.76], [-4.66, 7.747, 16.844], [-3.626, 2.445, 17.065], [0.831, 5.232, 17.186], [-9.501, 4.945, 17.129], [-1.524, 4.178, 17.19], [-8.27, 9.818, 17.255], [-7.608, 7.083, 17.232], [-6.732, 4.235, 17.23], [-0.959, 1.441, 17.547], [-2.08, 7.057, 17.655], [-5.644, 6.14, 19.168], [-6.445, 8.877, 19.343], [-10.869, 6.043, 19.379], [0.198, 3.364, 19.264], [-0.431, 6.038, 19.584], [-5.042, 3.4, 19.491], [-8.245, 5.277, 19.611], [-9.059, 8.065, 19.296], [2.256, 5.28, 19.738], [-2.41, 2.556, 19.684], [-3.044, 5.264, 19.546], [-3.711, 8.141, 19.568], [-7.211, 7.112, 21.491], [-7.699, 9.884, 21.781], [-0.613, 1.643, 21.629], [-1.273, 4.321, 21.785], [-1.902, 7.18, 21.851], [-6.582, 4.401, 21.67], [-9.734, 6.302, 22.055], [1.437, 3.541, 21.797], [0.667, 6.431, 22.092], [-3.852, 3.56, 22.11], [-4.483, 6.33, 21.795], [-5.201, 9.124, 21.944]]}, "structure_relaxed_in_r2scan": {"lattice_angstrom": [[3.93, 5.561, 0.0], [-11.791, 5.561, 0.0], [-5.09, 2.286, 40.792]], "species": ["Ti", "Ti", "Ti", "Ti", "Ti", "Ti", "Ti", "Ti", "Ti", "Ti", "Ti", "Ti", "As", "P", "P", "Ga", "Ti", "P", "Ti", "Ti", "Ti", "Ti", "Ti", "Ti", "Ti", "Ti", "As", "Ga", "Ga", "Ga", "P", "As", "Ti", "Ti", "As", "Ga", "Ti", "P", "P", "Ga", "P", "Ga", "P", "Ga", "Ga", "Ga", "Ga", "Ga", "Ga", "As", "As", "As", "As", "Ga", "P", "Ga", "P", "Ga", "P", "Ga", "P", "As", "Ga", "As", "Ga", "As", "Ga", "As", "Ga", "Ga", "P", "Ga", "P", "Ga", "P", "Ga", "P", "As", "Ga", "As", "Ga", "As", "Ga", "As", "Ga", "Ga", "P", "Ga", "P", "Ga", "P", "Ga", "P", "As", "Ga", "As", "Ga", "As", "Ga", "As", "Ga", "Ga", "P", "Ga", "P", "Ga", "P", "Ga", "P", "As", "As", "As", "Ga", "As", "Ga", "Ga", "Ga", "Ga", "P", "Ga", "Ga", "P", "P", "Ga", "P", "Ga", "As", "As", "Ga", "Ga", "Ti", "As", "Ga", "Ti", "Ti", "Ga", "As", "Ga", "P", "Ti", "Ti", "Ti", "Ti", "Ti", "Ti", "Ti", "P", "Ti", "P", "Ti", "P", "P", "Ti", "Ti", "Ti", "Ti", "Ti", "Ti", "Ti", "Ti", "Ti", "Ti", "Ti", "Ti", "Ti", "Ti", "Ti", "Ti", "Ti", "Ti", "Ti", "Ti", "Ti", "Ti", "Ti", "Ti", "Ti", "Ti", "Ti", "Ti", "Ti", "Ti", "Ti", "Ti", "Ti", "Ti", "Ti", "Ti"], "cartesian_positions_angstrom": [[-4.21, 8.14, -17.127], [-3.633, 5.474, -17.082], [1.602, 5.367, -16.884], [-9.464, 8.207, -16.832], [-0.296, 1.943, -16.86], [-1.045, 4.592, -16.911], [-6.128, 4.661, -16.8], [-6.646, 7.29, -16.623], [-8.834, 5.367, -16.326], [-3.008, 2.671, -16.297], [-7.514, 10.142, -16.266], [-1.731, 7.325, -16.185], [0.594, 3.632, -15.119], [-3.338, 9.01, -15.003], [-2.468, 5.14, -14.914], [-1.2, 0.863, -14.812], [-4.363, 6.666, -14.664], [-8.13, 7.776, -14.704], [0.051, 6.132, -14.421], [-7.011, 5.699, -14.122], [-4.656, 3.781, -14.025], [-5.875, 8.941, -14.121], [-10.338, 6.523, -13.946], [-1.473, 3.261, -13.69], [2.56, 4.11, -13.696], [-2.354, 6.083, -12.543], [-4.262, 7.837, -12.424], [2.259, 6.486, -12.385], [-8.777, 4.978, -12.168], [0.213, 4.948, -12.161], [1.16, 2.612, -12.085], [-7.419, 10.078, -11.965], [-5.402, 5.704, -11.897], [-8.08, 7.46, -11.767], [-3.254, 3.795, -11.778], [-6.007, 3.195, -11.518], [-0.982, 3.012, -10.879], [-6.314, 7.08, -10.006], [-9.964, 7.363, -10.032], [-7.416, 5.0, -10.089], [-1.862, 7.027, -9.788], [-3.814, 5.636, -9.88], [2.008, 6.76, -9.591], [-7.667, 11.199, -9.762], [-0.034, 5.574, -9.788], [-5.934, 8.156, -7.918], [-1.969, 8.327, -7.809], [-9.818, 8.424, -7.893], [-2.005, 2.697, -7.745], [-7.919, 4.096, -7.903], [-3.92, 4.199, -7.873], [-7.771, 9.74, -7.83], [-0.063, 4.16, -7.802], [-7.876, 5.584, -5.937], [-5.904, 6.914, -5.898], [-3.928, 5.605, -5.894], [-1.967, 6.959, -5.872], [0.04, 0.064, -5.886], [-9.802, 6.99, -5.942], [-0.026, 5.629, -5.865], [-1.965, 1.352, -5.831], [-7.861, 4.171, -3.931], [-5.896, 8.293, -3.931], [-3.93, 4.171, -3.931], [-1.965, 8.293, -3.931], [-7.861, 9.732, -3.931], [-9.826, 8.293, -3.931], [0.0, 4.171, -3.931], [-1.965, 2.732, -3.931], [-7.861, 5.61, -1.965], [-5.896, 6.951, -1.965], [-3.93, 5.61, -1.965], [-1.965, 6.951, -1.965], [0.0, 0.049, -1.965], [-9.826, 6.951, -1.965], [0.0, 5.61, -1.965], [-1.965, 1.39, -1.965], [-7.861, 4.171, 0.0], [-5.896, 8.293, 0.0], [-3.93, 4.171, 0.0], [-1.965, 8.293, 0.0], [-7.861, 9.732, 0.0], [-9.826, 8.293, 0.0], [0.0, 4.171, 0.0], [-1.965, 2.732, 0.0], [-7.861, 5.61, 1.965], [-5.896, 6.951, 1.965], [-3.93, 5.61, 1.965], [-1.965, 6.951, 1.965], [0.0, 0.049, 1.965], [-9.826, 6.951, 1.965], [0.0, 5.61, 1.965], [-1.965, 1.39, 1.965], [-7.861, 4.171, 3.931], [-5.896, 8.293, 3.931], [-3.93, 4.171, 3.931], [-1.965, 8.293, 3.931], [-7.861, 9.732, 3.931], [-9.826, 8.293, 3.931], [0.0, 4.171, 3.931], [-1.965, 2.732, 3.931], [-7.877, 5.622, 5.861], [-5.919, 6.962, 5.915], [-3.931, 5.638, 5.848], [-1.952, 6.945, 5.86], [-0.014, 0.041, 5.94], [-9.831, 6.957, 5.904], [0.02, 5.599, 5.9], [-1.962, 1.404, 5.947], [-3.875, 4.176, 7.765], [-7.915, 4.139, 7.77], [0.019, 4.153, 7.861], [-1.948, 8.39, 7.728], [-7.884, 9.79, 7.992], [-9.805, 8.3, 7.867], [-5.975, 8.3, 7.906], [-1.921, 2.68, 8.007], [-3.999, 5.826, 9.519], [-1.889, 6.924, 9.594], [-7.892, 5.543, 9.726], [0.107, 5.613, 9.802], [-9.819, 6.958, 9.867], [-6.021, 6.959, 9.884], [-7.892, 11.219, 10.04], [-1.966, 1.506, 10.124], [-1.795, 8.408, 11.427], [-4.273, 9.19, 11.287], [-3.837, 4.374, 11.396], [-0.056, 4.048, 11.686], [-9.716, 8.438, 11.762], [-1.894, 5.87, 12.108], [-7.415, 9.926, 12.349], [-6.468, 7.245, 12.316], [-2.322, 2.781, 12.519], [-9.104, 5.88, 12.488], [-6.63, 4.631, 12.875], [0.186, 6.291, 13.343], [0.178, 1.634, 13.3], [-3.169, 7.478, 13.985], [-4.168, 5.383, 13.74], [-8.451, 8.189, 14.103], [-5.098, 9.07, 13.874], [-0.159, 3.956, 14.41], [-7.371, 10.699, 14.816], [-6.487, 6.078, 14.87], [-1.977, 1.282, 14.995], [-2.667, 3.734, 14.937], [-4.922, 2.92, 14.358], [-8.986, 5.954, 15.054], [-1.676, 6.073, 15.35], [2.076, 4.312, 15.334], [-6.569, 8.461, 15.715], [1.361, 2.049, 16.409], [-4.201, 4.931, 16.576], [-4.388, 7.381, 16.284], [-3.71, 2.27, 17.028], [0.821, 4.943, 17.328], [-9.382, 4.639, 17.12], [-1.489, 3.792, 17.137], [-8.289, 9.418, 17.285], [-7.602, 6.758, 17.114], [-6.504, 3.581, 17.068], [-0.945, 1.004, 17.537], [-2.071, 6.533, 17.855], [-5.704, 5.664, 18.893], [-6.453, 8.432, 19.209], [-10.872, 5.595, 19.406], [0.119, 2.922, 19.266], [-0.499, 5.518, 19.685], [-5.184, 2.985, 19.512], [-8.257, 4.773, 19.61], [-9.076, 7.568, 19.214], [2.227, 4.799, 19.739], [-2.536, 2.009, 19.672], [-3.105, 4.645, 19.474], [-3.815, 7.664, 19.391], [-7.236, 6.667, 21.355], [-7.746, 9.406, 21.648], [-0.658, 1.137, 21.527], [-1.348, 3.787, 21.748], [-2.018, 6.67, 21.697], [-6.7, 3.904, 21.677], [-9.698, 5.762, 22.042], [1.405, 3.006, 21.713], [0.62, 5.883, 22.078], [-3.956, 2.983, 22.062], [-4.606, 5.764, 21.586], [-5.265, 8.565, 21.827]]}}, {"contact_face": "(0001)", "contact_strains_percent": [6.6, -0.1], "area_angstrom2": 87.4, "formula": "As28Ga59P33Ti64", "electron_barrier_eV": 0.83, "hole_barrier_eV": 0.98, "interface_energy_J_per_m2": -1.36, "rough_electron_barriers_at_the_semiconductors_upper_and_lower_faces_from_the_field_in_its_middle_eV": [0.92, 0.74], "k_mesh": [4, 2, 1], "largest_force_eV_per_angstrom": 0.048, "relaxation_settled": true, "thickest_mixed_layer_angstrom": 3.9, "contact_atoms": 64, "contact_atoms_over_3.6_angstrom_from_the_semiconductors": 21, "structure_from_the_learned_potential": {"lattice_angstrom": [[7.861, 0.0, 0.0], [0.0, 11.122, 0.0], [0.452, 3.609, 40.544]], "species": ["Ti", "Ti", "Ti", "Ti", "Ti", "Ti", "Ti", "Ti", "Ti", "Ti", "Ti", "P", "P", "P", "P", "Ti", "Ti", "Ti", "Ti", "Ti", "Ti", "Ga", "Ti", "Ti", "As", "Ga", "Ti", "Ti", "Ga", "Ga", "Ti", "Ga", "As", "Ga", "Ga", "As", "As", "P", "Ga", "P", "P", "Ga", "P", "Ga", "Ga", "Ga", "Ga", "Ga", "Ga", "As", "As", "As", "As", "Ga", "P", "Ga", "P", "Ga", "P", "Ga", "P", "As", "Ga", "As", "Ga", "As", "Ga", "As", "Ga", "Ga", "P", "Ga", "P", "Ga", "P", "Ga", "P", "As", "Ga", "As", "Ga", "As", "Ga", "As", "Ga", "Ga", "P", "Ga", "P", "Ga", "P", "Ga", "P", "As", "Ga", "As", "Ga", "As", "Ga", "As", "Ga", "Ga", "P", "Ga", "P", "Ga", "P", "Ga", "P", "As", "As", "As", "As", "Ga", "Ga", "Ga", "Ga", "Ga", "Ga", "P", "P", "Ga", "Ga", "P", "P", "As", "As", "As", "Ga", "Ga", "Ga", "Ga", "As", "Ti", "Ga", "Ti", "P", "Ti", "Ti", "Ti", "Ti", "Ti", "Ti", "Ti", "Ga", "Ga", "P", "Ga", "P", "P", "P", "Ti", "Ti", "Ti", "Ti", "Ti", "Ti", "Ti", "Ti", "Ti", "Ti", "Ti", "Ti", "Ti", "Ti", "Ti", "Ti", "Ti", "Ti", "Ti", "Ti", "Ti", "Ti", "Ti", "Ti", "Ti", "Ti", "Ti", "Ti", "Ti", "Ti", "Ti", "Ti", "Ti"], "cartesian_positions_angstrom": [[1.314, 5.11, -17.174], [6.18, 4.72, -17.22], [4.515, 9.132, -16.9], [2.63, 0.505, -17.004], [7.432, 7.235, -16.97], [1.761, 9.016, -16.732], [7.28, 10.269, -16.76], [3.971, 6.204, -16.481], [5.231, 0.804, -16.513], [3.609, 3.201, -16.581], [0.317, 2.14, -16.578], [6.047, 2.922, -15.562], [1.169, 11.204, -15.101], [2.351, 4.691, -14.989], [5.744, 9.985, -14.878], [1.864, 7.085, -14.864], [5.915, 7.437, -14.752], [7.626, 4.712, -14.772], [3.257, 9.787, -14.441], [1.78, 2.412, -14.284], [4.657, 4.379, -14.165], [4.121, 1.351, -13.924], [0.169, 9.253, -14.033], [6.938, 1.077, -14.027], [7.858, 6.814, -13.233], [3.926, 6.874, -13.32], [1.755, 11.166, -12.599], [1.817, 5.14, -12.545], [7.736, 3.349, -12.517], [1.985, 8.31, -12.154], [6.096, 5.574, -12.048], [5.718, 8.454, -12.036], [7.21, 10.514, -11.974], [5.693, 2.118, -11.857], [2.197, 2.531, -11.716], [3.818, 9.988, -11.758], [4.071, 4.09, -11.577], [1.97, 6.961, -10.042], [0.132, 5.368, -10.103], [6.043, 7.034, -9.956], [1.938, 1.369, -9.697], [4.01, 5.784, -9.763], [5.807, 1.409, -9.624], [7.774, 11.239, -9.719], [3.9, 11.178, -9.629], [1.949, 8.205, -7.935], [5.95, 8.256, -7.865], [1.956, 2.803, -7.793], [5.877, 2.831, -7.78], [7.865, 4.221, -7.923], [0.031, 9.692, -7.877], [3.919, 4.257, -7.853], [3.929, 9.61, -7.828], [7.871, 0.044, -5.891], [5.905, 6.931, -5.903], [7.868, 5.601, -5.902], [5.898, 1.389, -5.896], [3.939, 0.026, -5.889], [1.952, 6.947, -5.916], [3.919, 5.627, -5.865], [1.98, 1.384, -5.898], [7.861, 9.732, -3.931], [5.896, 8.293, -3.931], [7.861, 4.171, -3.931], [5.896, 2.732, -3.931], [3.93, 9.732, -3.931], [1.965, 8.293, -3.931], [3.93, 4.171, -3.931], [1.965, 2.732, -3.931], [7.861, 0.049, -1.965], [5.896, 6.951, -1.965], [7.861, 5.61, -1.965], [5.896, 1.39, -1.965], [3.93, 0.049, -1.965], [1.965, 6.951, -1.965], [3.93, 5.61, -1.965], [1.965, 1.39, -1.965], [7.861, 9.732, 0.0], [5.896, 8.293, 0.0], [7.861, 4.171, 0.0], [5.896, 2.732, 0.0], [3.93, 9.732, 0.0], [1.965, 8.293, 0.0], [3.93, 4.171, 0.0], [1.965, 2.732, 0.0], [7.861, 0.049, 1.965], [5.896, 6.951, 1.965], [7.861, 5.61, 1.965], [5.896, 1.39, 1.965], [3.93, 0.049, 1.965], [1.965, 6.951, 1.965], [3.93, 5.61, 1.965], [1.965, 1.39, 1.965], [7.861, 9.732, 3.931], [5.896, 8.293, 3.931], [7.861, 4.171, 3.931], [5.896, 2.732, 3.931], [3.93, 9.732, 3.931], [1.965, 8.293, 3.931], [3.93, 4.171, 3.931], [1.965, 2.732, 3.931], [7.87, 0.02, 5.908], [5.89, 6.937, 5.891], [7.846, 5.597, 5.917], [5.909, 1.39, 5.906], [3.92, 0.08, 5.837], [1.962, 6.917, 5.905], [3.934, 5.596, 5.903], [1.946, 1.412, 5.907], [3.927, 9.695, 7.73], [3.93, 4.178, 7.893], [0.017, 9.638, 7.869], [7.827, 4.244, 7.962], [1.921, 2.819, 7.837], [5.906, 2.77, 7.851], [5.879, 8.256, 7.86], [1.991, 8.226, 7.878], [3.9, 11.305, 9.493], [-0.018, 11.163, 9.723], [5.917, 1.383, 9.745], [1.915, 1.432, 9.728], [4.021, 5.493, 9.94], [7.758, 5.64, 9.997], [5.836, 7.035, 9.906], [1.993, 6.856, 9.976], [3.703, 9.905, 11.388], [4.27, 3.782, 11.924], [7.651, 10.164, 11.934], [5.52, 8.415, 11.94], [2.253, 8.125, 12.014], [1.999, 2.256, 11.954], [6.244, 2.017, 12.084], [7.535, 5.194, 12.481], [2.319, 5.319, 12.457], [4.321, 11.492, 13.039], [7.787, 7.79, 13.03], [3.984, 6.81, 13.346], [1.793, 10.507, 13.452], [0.146, 3.175, 14.012], [5.445, 4.946, 14.168], [6.743, 11.401, 14.224], [3.297, 2.414, 14.269], [2.252, 7.828, 14.826], [5.601, 7.938, 14.793], [0.01, 6.192, 15.172], [2.35, 4.69, 14.95], [0.074, 9.186, 15.058], [3.992, 10.09, 15.099], [1.106, 1.219, 14.975], [5.726, 2.662, 15.169], [3.999, 6.4, 16.285], [1.608, 10.598, 16.576], [4.31, 4.001, 16.863], [7.182, 4.089, 16.733], [6.275, 9.937, 16.792], [7.21, 1.457, 16.852], [0.525, 8.177, 17.419], [1.841, 2.714, 16.829], [3.792, 8.654, 17.209], [4.36, 1.045, 16.819], [6.21, 6.45, 17.292], [1.761, 5.72, 17.196], [4.671, 10.365, 19.198], [2.2, 9.019, 19.516], [6.216, 8.034, 19.415], [5.487, 1.749, 19.33], [2.441, 0.965, 19.001], [7.719, 10.779, 18.943], [5.739, 4.616, 19.285], [2.905, 3.957, 19.342], [0.262, 2.954, 19.144], [3.744, 6.562, 18.986], [0.47, 5.899, 19.352], [2.938, 10.744, 21.75], [7.962, 9.289, 21.202], [4.339, 8.406, 21.601], [3.46, 2.261, 21.405], [0.577, 1.188, 21.356], [5.797, 10.957, 21.705], [4.224, 5.445, 21.495], [1.089, 4.12, 21.581], [6.192, 3.207, 21.543], [1.851, 6.792, 21.5], [6.86, 6.079, 21.653]]}, "structure_relaxed_in_r2scan": {"lattice_angstrom": [[7.861, 0.0, 0.0], [0.0, 11.122, 0.0], [0.452, 3.739, 40.573]], "species": ["Ti", "Ti", "Ti", "Ti", "Ti", "Ti", "Ti", "Ti", "Ti", "Ti", "Ti", "P", "P", "P", "P", "Ti", "Ti", "Ti", "Ti", "Ti", "Ti", "Ga", "Ti", "Ti", "As", "Ga", "Ti", "Ti", "Ga", "Ga", "Ti", "Ga", "As", "Ga", "Ga", "As", "As", "P", "Ga", "P", "P", "Ga", "P", "Ga", "Ga", "Ga", "Ga", "Ga", "Ga", "As", "As", "As", "As", "Ga", "P", "Ga", "P", "Ga", "P", "Ga", "P", "As", "Ga", "As", "Ga", "As", "Ga", "As", "Ga", "Ga", "P", "Ga", "P", "Ga", "P", "Ga", "P", "As", "Ga", "As", "Ga", "As", "Ga", "As", "Ga", "Ga", "P", "Ga", "P", "Ga", "P", "Ga", "P", "As", "Ga", "As", "Ga", "As", "Ga", "As", "Ga", "Ga", "P", "Ga", "P", "Ga", "P", "Ga", "P", "As", "As", "As", "As", "Ga", "Ga", "Ga", "Ga", "Ga", "Ga", "P", "P", "Ga", "Ga", "P", "P", "As", "As", "As", "Ga", "Ga", "Ga", "Ga", "As", "Ti", "Ga", "Ti", "P", "Ti", "Ti", "Ti", "Ti", "Ti", "Ti", "Ti", "Ga", "Ga", "P", "Ga", "P", "P", "P", "Ti", "Ti", "Ti", "Ti", "Ti", "Ti", "Ti", "Ti", "Ti", "Ti", "Ti", "Ti", "Ti", "Ti", "Ti", "Ti", "Ti", "Ti", "Ti", "Ti", "Ti", "Ti", "Ti", "Ti", "Ti", "Ti", "Ti", "Ti", "Ti", "Ti", "Ti", "Ti", "Ti"], "cartesian_positions_angstrom": [[1.179, 5.137, -17.185], [6.146, 4.534, -17.232], [4.485, 9.076, -16.877], [2.638, 0.399, -17.003], [7.29, 7.173, -17.006], [1.753, 8.868, -16.794], [7.283, 10.206, -16.784], [4.0, 6.156, -16.566], [5.292, 0.786, -16.598], [3.542, 3.137, -16.641], [0.27, 2.107, -16.55], [5.952, 2.859, -15.427], [1.137, 11.154, -15.102], [2.208, 4.599, -15.036], [5.753, 9.959, -14.874], [1.933, 7.033, -14.886], [5.894, 7.38, -14.713], [7.523, 4.661, -14.744], [3.23, 9.797, -14.482], [1.789, 2.301, -14.287], [4.516, 4.501, -14.22], [4.201, 1.454, -13.976], [0.163, 9.173, -14.043], [6.942, 0.972, -13.994], [7.89, 6.756, -13.248], [3.922, 6.893, -13.261], [1.76, 11.099, -12.609], [1.782, 5.025, -12.613], [7.737, 3.224, -12.524], [2.013, 8.308, -12.163], [6.197, 5.395, -12.06], [5.795, 8.396, -12.058], [7.244, 10.469, -11.944], [5.657, 2.117, -11.85], [2.185, 2.49, -11.72], [3.885, 9.971, -11.788], [4.057, 4.088, -11.638], [1.99, 7.024, -10.022], [0.159, 5.46, -10.112], [6.016, 7.042, -9.965], [1.934, 1.346, -9.69], [4.006, 5.777, -9.808], [5.801, 1.382, -9.617], [7.766, 11.218, -9.702], [3.89, 11.145, -9.658], [1.963, 8.222, -7.916], [5.944, 8.251, -7.869], [1.943, 2.803, -7.814], [5.878, 2.84, -7.805], [7.864, 4.242, -7.948], [0.027, 9.687, -7.85], [3.911, 4.26, -7.873], [3.935, 9.624, -7.811], [7.869, 0.054, -5.897], [5.905, 6.932, -5.895], [7.868, 5.594, -5.916], [5.901, 1.409, -5.897], [3.945, 0.038, -5.899], [1.951, 6.948, -5.901], [3.917, 5.627, -5.879], [1.98, 1.397, -5.896], [7.861, 9.732, -3.931], [5.896, 8.293, -3.931], [7.861, 4.171, -3.931], [5.896, 2.732, -3.931], [3.93, 9.732, -3.931], [1.965, 8.293, -3.931], [3.93, 4.171, -3.931], [1.965, 2.732, -3.931], [7.861, 0.049, -1.965], [5.896, 6.951, -1.965], [7.861, 5.61, -1.965], [5.896, 1.39, -1.965], [3.93, 0.049, -1.965], [1.965, 6.951, -1.965], [3.93, 5.61, -1.965], [1.965, 1.39, -1.965], [7.861, 9.732, 0.0], [5.896, 8.293, 0.0], [7.861, 4.171, 0.0], [5.896, 2.732, 0.0], [3.93, 9.732, 0.0], [1.965, 8.293, 0.0], [3.93, 4.171, 0.0], [1.965, 2.732, 0.0], [7.861, 0.049, 1.965], [5.896, 6.951, 1.965], [7.861, 5.61, 1.965], [5.896, 1.39, 1.965], [3.93, 0.049, 1.965], [1.965, 6.951, 1.965], [3.93, 5.61, 1.965], [1.965, 1.39, 1.965], [7.861, 9.732, 3.931], [5.896, 8.293, 3.931], [7.861, 4.171, 3.931], [5.896, 2.732, 3.931], [3.93, 9.732, 3.931], [1.965, 8.293, 3.931], [3.93, 4.171, 3.931], [1.965, 2.732, 3.931], [7.87, 0.03, 5.915], [5.894, 6.943, 5.886], [7.856, 5.609, 5.915], [5.91, 1.397, 5.905], [3.924, 0.084, 5.848], [1.975, 6.922, 5.89], [3.942, 5.595, 5.916], [1.951, 1.416, 5.906], [3.928, 9.709, 7.74], [3.947, 4.182, 7.911], [0.024, 9.64, 7.854], [7.842, 4.24, 7.938], [1.941, 2.813, 7.852], [5.922, 2.757, 7.87], [5.874, 8.266, 7.859], [2.004, 8.23, 7.87], [3.92, 11.296, 9.542], [0.004, 11.136, 9.739], [5.949, 1.373, 9.765], [1.927, 1.427, 9.745], [4.006, 5.53, 9.961], [7.767, 5.645, 9.974], [5.843, 7.045, 9.895], [1.989, 6.884, 9.918], [3.754, 9.881, 11.451], [4.293, 3.771, 11.894], [7.759, 10.136, 11.96], [5.573, 8.395, 11.948], [2.223, 8.129, 11.994], [2.022, 2.269, 11.966], [6.286, 2.014, 12.118], [7.624, 5.132, 12.402], [2.383, 5.351, 12.563], [4.331, 11.568, 13.054], [7.808, 7.692, 13.047], [4.032, 6.809, 13.408], [1.841, 10.486, 13.577], [0.171, 3.182, 14.059], [5.525, 4.919, 14.124], [6.819, 11.328, 14.212], [3.286, 2.496, 14.247], [2.259, 7.772, 14.862], [5.687, 7.871, 14.833], [0.038, 6.123, 15.179], [2.42, 4.726, 15.021], [0.097, 9.137, 15.066], [4.101, 10.017, 15.045], [1.148, 1.222, 15.009], [5.691, 2.654, 15.147], [3.96, 6.434, 16.417], [1.542, 10.566, 16.637], [4.329, 4.004, 16.915], [7.164, 4.092, 16.723], [6.297, 9.871, 16.861], [7.172, 1.44, 16.788], [0.538, 8.104, 17.428], [1.822, 2.724, 16.886], [3.756, 8.73, 17.23], [4.293, 0.964, 16.759], [6.208, 6.464, 17.327], [1.711, 5.661, 17.232], [4.672, 10.392, 19.175], [2.169, 9.034, 19.514], [6.179, 8.04, 19.452], [5.391, 1.906, 19.201], [2.42, 0.96, 19.005], [7.645, 10.976, 18.974], [5.721, 4.737, 19.322], [2.891, 3.964, 19.358], [0.222, 2.951, 19.151], [3.67, 6.622, 19.0], [0.6, 5.948, 19.438], [2.889, 10.751, 21.718], [7.873, 9.39, 21.195], [4.349, 8.448, 21.582], [3.43, 2.301, 21.434], [0.581, 1.26, 21.388], [5.738, 11.148, 21.602], [4.158, 5.502, 21.514], [1.064, 4.179, 21.605], [6.163, 3.224, 21.536], [1.795, 6.924, 21.615], [6.836, 6.114, 21.607]]}}, {"contact_face": "(10-10)", "contact_strains_percent": [1.9, -1.6], "area_angstrom2": 109.3, "formula": "As35Ga63P34Ti90", "electron_barrier_eV": 0.99, "hole_barrier_eV": 0.82, "interface_energy_J_per_m2": -1.03, "rough_electron_barriers_at_the_semiconductors_upper_and_lower_faces_from_the_field_in_its_middle_eV": [1.06, 0.91], "depth_of_the_deepest_atom_whose_bonding_differs_from_the_bulks_angstrom": 4.1, "k_mesh": [4, 2, 1], "largest_force_eV_per_angstrom": 0.085, "relaxation_settled": true, "thickest_mixed_layer_angstrom": 4.4, "contact_atoms": 90, "contact_atoms_over_3.6_angstrom_from_the_semiconductors": 36, "structure_from_the_learned_potential": {"lattice_angstrom": [[-7.861, 5.561, 0.0], [-3.93, -11.122, 0.0], [-4.048, -2.097, 38.746]], "species": ["Ti", "Ti", "Ti", "Ti", "Ti", "Ti", "Ti", "Ti", "As", "Ti", "P", "Ti", "Ti", "Ti", "Ti", "Ti", "Ti", "Ga", "As", "Ti", "Ti", "Ti", "Ti", "Ti", "As", "P", "P", "As", "Ti", "P", "Ga", "Ti", "Ga", "Ga", "Ti", "P", "Ga", "Ti", "Ga", "Ti", "Ga", "As", "Ga", "Ga", "Ga", "Ga", "As", "As", "As", "As", "Ga", "P", "Ga", "P", "Ga", "P", "Ga", "P", "Ga", "P", "As", "Ga", "As", "Ga", "As", "Ga", "As", "Ga", "As", "Ga", "Ga", "P", "Ga", "P", "Ga", "P", "Ga", "P", "Ga", "P", "As", "Ga", "As", "Ga", "As", "Ga", "As", "Ga", "As", "Ga", "Ga", "P", "Ga", "P", "Ga", "P", "Ga", "P", "Ga", "P", "As", "Ga", "As", "Ga", "As", "Ga", "As", "Ga", "As", "Ga", "Ga", "P", "Ga", "P", "Ga", "P", "Ga", "P", "Ga", "P", "As", "As", "As", "As", "Ga", "Ga", "Ga", "Ga", "As", "Ga", "Ga", "Ga", "P", "Ga", "Ga", "P", "P", "P", "P", "Ga", "Ga", "Ga", "As", "Ga", "Ga", "Ga", "Ti", "Ti", "Ti", "Ti", "Ti", "As", "Ga", "As", "As", "Ti", "Ti", "As", "Ti", "Ti", "Ga", "Ti", "P", "P", "As", "P", "Ti", "Ti", "Ti", "Ti", "Ti", "Ti", "Ti", "P", "Ti", "Ti", "Ti", "Ti", "Ti", "Ti", "Ti", "Ti", "Ti", "Ti", "Ti", "Ti", "Ti", "Ti", "Ti", "Ti", "Ti", "Ti", "Ti", "Ti", "Ti", "Ti", "Ti", "Ti", "Ti", "Ti", "Ti", "Ti", "Ti", "Ti", "Ti", "Ti", "Ti", "Ti", "Ti", "Ti", "Ti", "Ti", "Ti", "Ti", "Ti", "Ti", "Ti", "Ti", "Ti", "Ti", "Ti", "Ti"], "cartesian_positions_angstrom": [[-3.1, 2.321, -15.105], [-6.317, -5.939, -14.787], [-3.92, -0.451, -14.663], [-9.46, -1.878, -14.492], [-5.441, -3.228, -14.594], [-7.499, 3.501, -14.47], [-8.676, 0.981, -14.586], [-10.446, -4.605, -14.132], [-3.314, -3.992, -13.284], [-6.354, -0.233, -13.382], [-6.149, -7.632, -13.041], [-4.369, 1.925, -12.962], [-8.42, -6.356, -12.782], [-1.401, 1.09, -12.822], [-7.714, -3.214, -12.697], [-3.638, -7.538, -12.423], [-1.682, -2.159, -12.484], [-7.155, 4.671, -12.21], [-3.522, -0.313, -12.094], [-4.942, -2.374, -11.991], [-5.502, -5.167, -12.032], [-9.407, 0.019, -12.149], [-7.225, 1.847, -11.854], [-10.246, -4.29, -11.024], [-7.027, -1.013, -11.152], [-5.158, 2.954, -10.996], [-4.584, -9.018, -10.65], [-7.714, -4.993, -10.685], [-6.652, -7.679, -10.528], [-1.498, -3.722, -10.458], [-9.27, -2.032, -10.548], [-5.09, 0.606, -10.215], [-3.538, -5.852, -10.257], [-0.482, -0.46, -10.067], [-2.99, -1.745, -9.936], [-4.756, -3.671, -9.971], [-2.557, 0.896, -9.484], [-9.564, -6.452, -9.484], [-7.594, 0.601, -9.241], [-5.993, -5.474, -8.798], [-5.741, 2.139, -7.994], [-4.373, -0.948, -8.021], [-6.053, -2.719, -7.949], [-5.813, -8.413, -7.826], [-10.024, -3.317, -8.316], [-1.897, -2.804, -7.874], [-7.597, 4.05, -7.862], [-3.866, -6.884, -7.944], [-8.169, -1.429, -7.879], [-7.821, -7.02, -7.724], [-7.878, -5.431, -5.834], [-5.937, 1.341, -5.793], [-7.908, 0.0, -5.882], [-9.834, -4.114, -5.973], [-3.88, -5.508, -5.907], [-1.916, 1.354, -5.891], [-3.95, 0.081, -5.858], [-5.87, -4.155, -5.993], [-3.849, -11.106, -5.905], [-1.95, -4.143, -5.905], [-7.861, -6.951, -3.931], [-5.896, 2.732, -3.931], [-7.861, -1.39, -3.931], [-9.826, -2.83, -3.931], [-3.93, -6.951, -3.931], [-5.896, -8.391, -3.931], [-3.93, -1.39, -3.931], [-5.896, -2.83, -3.931], [-7.861, 4.171, -3.931], [-1.965, -2.83, -3.931], [-7.861, -5.512, -1.965], [-5.896, 1.39, -1.965], [-7.861, 0.049, -1.965], [-9.826, -4.171, -1.965], [-3.93, -5.512, -1.965], [-1.965, 1.39, -1.965], [-3.93, 0.049, -1.965], [-5.896, -4.171, -1.965], [-3.93, -11.073, -1.965], [-1.965, -4.171, -1.965], [-7.861, -6.951, 0.0], [-5.896, 2.732, 0.0], [-7.861, -1.39, 0.0], [-9.826, -2.83, 0.0], [-3.93, -6.951, 0.0], [-5.896, -8.391, 0.0], [-3.93, -1.39, 0.0], [-5.896, -2.83, 0.0], [-7.861, 4.171, 0.0], [-1.965, -2.83, 0.0], [-7.861, -5.512, 1.965], [-5.896, 1.39, 1.965], [-7.861, 0.049, 1.965], [-9.826, -4.171, 1.965], [-3.93, -5.512, 1.965], [-1.965, 1.39, 1.965], [-3.93, 0.049, 1.965], [-5.896, -4.171, 1.965], [-3.93, -11.073, 1.965], [-1.965, -4.171, 1.965], [-7.861, -6.951, 3.931], [-5.896, 2.732, 3.931], [-7.861, -1.39, 3.931], [-9.826, -2.83, 3.931], [-3.93, -6.951, 3.931], [-5.896, -8.391, 3.931], [-3.93, -1.39, 3.931], [-5.896, -2.83, 3.931], [-7.861, 4.171, 3.931], [-1.965, -2.83, 3.931], [-7.842, -5.53, 5.882], [-5.895, 1.391, 5.946], [-7.872, 0.078, 5.872], [-9.825, -4.251, 5.85], [-3.916, -5.45, 5.82], [-1.998, 1.332, 5.864], [-3.949, -0.017, 5.996], [-5.878, -4.148, 5.885], [-3.955, -11.128, 5.936], [-1.973, -4.118, 5.936], [-3.918, -7.058, 7.618], [-7.796, -1.458, 7.748], [-7.921, 4.154, 7.979], [-7.9, -6.921, 7.883], [-5.722, -2.761, 7.824], [-5.933, -8.376, 7.737], [-5.94, 2.75, 7.922], [-2.096, -2.8, 7.957], [-3.913, -1.199, 8.178], [-9.79, -2.836, 7.709], [-3.985, -5.984, 9.718], [-7.976, 0.044, 9.597], [-5.739, -4.279, 9.612], [-7.848, -5.316, 9.734], [0.011, 0.126, 9.889], [-2.177, -4.36, 9.806], [-1.931, 1.588, 9.809], [-6.074, 1.499, 10.064], [-9.862, -3.857, 9.842], [-3.841, 0.266, 10.64], [-5.235, -7.664, 11.215], [-4.448, -3.828, 11.482], [-8.516, -1.26, 11.663], [-7.662, -6.785, 11.659], [-1.719, -1.797, 11.821], [-7.357, 2.493, 12.034], [-9.796, -5.115, 11.858], [-6.543, 0.111, 12.158], [-5.169, -10.249, 12.172], [-10.602, -2.417, 12.222], [-9.746, 1.082, 12.345], [-5.34, -1.848, 12.801], [-3.747, 2.212, 12.913], [-7.475, 4.67, 13.259], [-6.745, -5.119, 13.309], [-3.38, -0.409, 13.558], [-5.521, -7.321, 13.879], [-3.326, -6.029, 13.877], [-7.515, -2.728, 13.961], [-4.613, -3.846, 14.117], [-5.904, 1.788, 14.146], [-8.93, -6.446, 14.094], [-9.652, -3.865, 13.982], [-2.408, -2.664, 14.174], [-7.783, -0.084, 14.493], [-5.877, -9.701, 14.555], [-5.397, -0.856, 15.322], [-11.478, -4.774, 15.332], [-8.313, 3.56, 15.478], [-9.732, 0.944, 15.61], [-10.319, -2.071, 15.55], [-3.96, 2.331, 15.738], [-6.873, -5.888, 15.843], [-6.067, -3.305, 16.102], [-3.518, -2.645, 16.491], [-4.37, -5.485, 16.449], [-8.733, -4.161, 16.393], [-2.478, -0.016, 16.508], [-5.268, -8.286, 16.552], [-6.856, 1.354, 16.61], [-7.8, -1.455, 16.634], [-9.676, -6.862, 16.645], [-9.008, 2.368, 18.081], [-4.575, 0.887, 18.223], [-10.005, -0.481, 18.106], [-5.518, -1.805, 18.254], [-10.892, -3.329, 18.038], [-6.487, -4.504, 18.318], [-8.002, 5.095, 17.997], [-7.445, -7.392, 18.293], [-3.78, -3.973, 19.109], [-7.304, 0.2, 19.05], [-4.841, -6.751, 19.016], [-8.306, -2.576, 19.092], [-5.811, -9.563, 19.028], [-9.214, -5.402, 19.055], [-2.839, -1.133, 19.152], [-6.278, 2.966, 19.016], [-9.423, 0.907, 20.748], [-5.069, -0.47, 20.848], [-10.535, -1.9, 20.613], [-5.986, -3.245, 20.83], [-11.496, -4.671, 20.664], [-6.97, -6.029, 20.85], [-8.46, 3.701, 20.68], [-4.038, 2.277, 20.822], [-4.251, -5.318, 21.676], [-7.793, -1.289, 21.512], [-5.361, -8.121, 21.643], [-8.743, -3.95, 21.554], [-2.43, 0.161, 21.818], [-9.679, -6.649, 21.608], [-3.278, -2.546, 21.621], [-6.702, 1.721, 21.534], [-9.881, -0.655, 23.299], [-5.268, -1.941, 23.313], [-11.005, -3.238, 23.037], [-6.545, -4.703, 23.291], [-8.124, 5.008, 23.247], [-7.584, -7.658, 23.476], [-9.058, 2.248, 23.201], [-4.572, 0.785, 23.666]]}, "structure_relaxed_in_r2scan": {"lattice_angstrom": [[-7.861, 5.561, 0.0], [-3.93, -11.122, 0.0], [-4.025, -2.057, 38.819]], "species": ["Ti", "Ti", "Ti", "Ti", "Ti", "Ti", "Ti", "Ti", "As", "Ti", "P", "Ti", "Ti", "Ti", "Ti", "Ti", "Ti", "Ga", "As", "Ti", "Ti", "Ti", "Ti", "Ti", "As", "P", "P", "As", "Ti", "P", "Ga", "Ti", "Ga", "Ga", "Ti", "P", "Ga", "Ti", "Ga", "Ti", "Ga", "As", "Ga", "Ga", "Ga", "Ga", "As", "As", "As", "As", "Ga", "P", "Ga", "P", "Ga", "P", "Ga", "P", "Ga", "P", "As", "Ga", "As", "Ga", "As", "Ga", "As", "Ga", "As", "Ga", "Ga", "P", "Ga", "P", "Ga", "P", "Ga", "P", "Ga", "P", "As", "Ga", "As", "Ga", "As", "Ga", "As", "Ga", "As", "Ga", "Ga", "P", "Ga", "P", "Ga", "P", "Ga", "P", "Ga", "P", "As", "Ga", "As", "Ga", "As", "Ga", "As", "Ga", "As", "Ga", "Ga", "P", "Ga", "P", "Ga", "P", "Ga", "P", "Ga", "P", "As", "As", "As", "As", "Ga", "Ga", "Ga", "Ga", "As", "Ga", "Ga", "Ga", "P", "Ga", "Ga", "P", "P", "P", "P", "Ga", "Ga", "Ga", "As", "Ga", "Ga", "Ga", "Ti", "Ti", "Ti", "Ti", "Ti", "As", "Ga", "As", "As", "Ti", "Ti", "As", "Ti", "Ti", "Ga", "Ti", "P", "P", "As", "P", "Ti", "Ti", "Ti", "Ti", "Ti", "Ti", "Ti", "P", "Ti", "Ti", "Ti", "Ti", "Ti", "Ti", "Ti", "Ti", "Ti", "Ti", "Ti", "Ti", "Ti", "Ti", "Ti", "Ti", "Ti", "Ti", "Ti", "Ti", "Ti", "Ti", "Ti", "Ti", "Ti", "Ti", "Ti", "Ti", "Ti", "Ti", "Ti", "Ti", "Ti", "Ti", "Ti", "Ti", "Ti", "Ti", "Ti", "Ti", "Ti", "Ti", "Ti", "Ti", "Ti", "Ti", "Ti", "Ti"], "cartesian_positions_angstrom": [[-3.122, 2.291, -15.148], [-6.38, -5.96, -14.847], [-3.992, -0.512, -14.684], [-9.487, -1.927, -14.507], [-5.489, -3.29, -14.643], [-7.587, 3.48, -14.505], [-8.665, 0.952, -14.624], [-10.468, -4.636, -14.186], [-3.335, -3.972, -13.324], [-6.394, -0.233, -13.356], [-6.148, -7.676, -13.108], [-4.386, 1.907, -13.006], [-8.467, -6.412, -12.869], [-1.415, 1.039, -12.894], [-7.676, -3.275, -12.771], [-3.649, -7.574, -12.489], [-1.705, -2.174, -12.452], [-7.167, 4.641, -12.254], [-3.594, -0.341, -12.122], [-5.024, -2.404, -11.992], [-5.463, -5.199, -12.163], [-9.448, 0.073, -12.117], [-7.254, 1.817, -11.836], [-10.197, -4.361, -11.038], [-7.078, -0.994, -11.134], [-5.15, 2.917, -11.04], [-4.539, -9.065, -10.748], [-7.687, -5.113, -10.801], [-6.602, -7.745, -10.653], [-1.534, -3.732, -10.416], [-9.308, -2.075, -10.759], [-5.075, 0.598, -10.226], [-3.602, -5.909, -10.285], [-0.47, -0.502, -10.069], [-3.031, -1.73, -9.967], [-4.805, -3.692, -9.967], [-2.508, 0.9, -9.517], [-9.569, -6.525, -9.511], [-7.624, 0.596, -9.207], [-6.045, -5.582, -8.883], [-5.706, 2.164, -8.02], [-4.37, -0.917, -8.033], [-6.0, -2.73, -7.898], [-5.855, -8.394, -7.842], [-9.948, -3.3, -8.372], [-1.915, -2.788, -7.873], [-7.585, 3.994, -7.841], [-3.872, -6.906, -7.949], [-8.135, -1.443, -7.85], [-7.847, -6.963, -7.688], [-7.89, -5.417, -5.815], [-5.921, 1.356, -5.807], [-7.887, -0.003, -5.883], [-9.844, -4.105, -5.977], [-3.896, -5.508, -5.926], [-1.915, 1.369, -5.888], [-3.936, 0.088, -5.86], [-5.877, -4.142, -5.938], [-3.854, -11.107, -5.923], [-1.953, -4.148, -5.914], [-7.861, -6.951, -3.931], [-5.896, 2.732, -3.931], [-7.861, -1.39, -3.931], [-9.826, -2.83, -3.931], [-3.93, -6.951, -3.931], [-5.896, -8.391, -3.931], [-3.93, -1.39, -3.931], [-5.896, -2.83, -3.931], [-7.861, 4.171, -3.931], [-1.965, -2.83, -3.931], [-7.861, -5.512, -1.965], [-5.896, 1.39, -1.965], [-7.861, 0.049, -1.965], [-9.826, -4.171, -1.965], [-3.93, -5.512, -1.965], [-1.965, 1.39, -1.965], [-3.93, 0.049, -1.965], [-5.896, -4.171, -1.965], [-3.93, -11.073, -1.965], [-1.965, -4.171, -1.965], [-7.861, -6.951, 0.0], [-5.896, 2.732, 0.0], [-7.861, -1.39, 0.0], [-9.826, -2.83, 0.0], [-3.93, -6.951, 0.0], [-5.896, -8.391, 0.0], [-3.93, -1.39, 0.0], [-5.896, -2.83, 0.0], [-7.861, 4.171, 0.0], [-1.965, -2.83, 0.0], [-7.861, -5.512, 1.965], [-5.896, 1.39, 1.965], [-7.861, 0.049, 1.965], [-9.826, -4.171, 1.965], [-3.93, -5.512, 1.965], [-1.965, 1.39, 1.965], [-3.93, 0.049, 1.965], [-5.896, -4.171, 1.965], [-3.93, -11.073, 1.965], [-1.965, -4.171, 1.965], [-7.861, -6.951, 3.931], [-5.896, 2.732, 3.931], [-7.861, -1.39, 3.931], [-9.826, -2.83, 3.931], [-3.93, -6.951, 3.931], [-5.896, -8.391, 3.931], [-3.93, -1.39, 3.931], [-5.896, -2.83, 3.931], [-7.861, 4.171, 3.931], [-1.965, -2.83, 3.931], [-7.845, -5.522, 5.885], [-5.87, 1.412, 5.947], [-7.824, 0.072, 5.875], [-9.821, -4.224, 5.851], [-3.88, -5.474, 5.847], [-1.961, 1.363, 5.871], [-3.924, 0.03, 5.952], [-5.853, -4.187, 5.847], [-3.924, -11.125, 5.942], [-1.929, -4.14, 5.886], [-3.871, -6.963, 7.737], [-7.744, -1.521, 7.705], [-7.852, 4.165, 7.976], [-7.891, -6.896, 7.885], [-5.716, -2.842, 7.782], [-5.889, -8.29, 7.713], [-5.892, 2.705, 7.981], [-1.985, -2.819, 7.87], [-3.86, -1.284, 8.036], [-9.788, -2.822, 7.723], [-3.887, -5.884, 9.914], [-7.802, -0.07, 9.582], [-5.751, -4.261, 9.629], [-7.861, -5.319, 9.781], [-0.011, 0.126, 9.91], [-1.926, -4.388, 9.621], [-1.894, 1.61, 9.739], [-5.914, 1.332, 10.053], [-9.885, -3.863, 9.841], [-3.77, 0.157, 10.209], [-5.287, -7.727, 11.248], [-4.499, -3.49, 11.412], [-8.47, -1.204, 11.691], [-7.706, -6.832, 11.712], [-2.21, -1.81, 11.559], [-7.952, 2.424, 12.682], [-9.892, -5.105, 11.859], [-6.568, 0.284, 12.293], [-5.321, -10.348, 12.159], [-10.592, -2.351, 12.218], [-10.031, 1.047, 12.057], [-5.338, -1.713, 12.922], [-3.937, 2.104, 12.943], [-7.552, 4.702, 13.332], [-6.751, -5.096, 13.293], [-3.276, -0.514, 13.878], [-5.61, -7.294, 13.894], [-3.393, -6.0, 13.852], [-7.541, -2.766, 14.041], [-4.674, -3.837, 14.129], [-6.043, 2.062, 14.328], [-8.923, -6.318, 14.127], [-9.733, -3.836, 13.974], [-2.378, -2.801, 14.049], [-7.741, -0.186, 14.622], [-5.94, -9.626, 14.586], [-5.356, -0.87, 15.49], [-11.596, -4.758, 15.312], [-8.444, 3.595, 15.608], [-9.695, 0.937, 15.657], [-10.357, -2.054, 15.533], [-3.963, 2.432, 15.789], [-6.872, -5.879, 15.898], [-6.075, -3.336, 16.128], [-3.45, -2.614, 16.456], [-4.33, -5.417, 16.533], [-8.856, -4.18, 16.408], [-2.528, 0.106, 16.61], [-5.28, -8.226, 16.606], [-6.888, 1.358, 16.7], [-7.849, -1.562, 16.74], [-9.721, -6.825, 16.64], [-9.054, 2.341, 18.146], [-4.573, 0.901, 18.355], [-9.998, -0.509, 18.195], [-5.46, -1.838, 18.268], [-10.837, -3.266, 18.134], [-6.51, -4.528, 18.327], [-7.965, 5.146, 18.03], [-7.47, -7.441, 18.326], [-3.812, -3.999, 19.18], [-7.3, 0.173, 19.08], [-4.832, -6.722, 19.067], [-8.229, -2.542, 19.235], [-5.768, -9.531, 19.122], [-9.212, -5.396, 19.129], [-2.805, -1.138, 19.175], [-6.309, 2.974, 19.054], [-9.414, 0.921, 20.752], [-5.113, -0.52, 20.828], [-10.565, -1.9, 20.678], [-5.986, -3.268, 20.875], [-11.488, -4.663, 20.744], [-6.943, -6.03, 20.867], [-8.456, 3.733, 20.705], [-4.042, 2.326, 20.827], [-4.215, -5.296, 21.748], [-7.871, -1.299, 21.601], [-5.374, -8.135, 21.727], [-8.744, -3.966, 21.589], [-2.459, 0.182, 21.753], [-9.684, -6.662, 21.629], [-3.268, -2.522, 21.621], [-6.683, 1.688, 21.572], [-9.918, -0.633, 23.383], [-5.312, -1.903, 23.31], [-10.96, -3.22, 23.127], [-6.574, -4.718, 23.283], [-8.147, 5.034, 23.227], [-7.599, -7.631, 23.509], [-9.063, 2.218, 23.186], [-4.535, 0.778, 23.691]]}}], "notes_on_the_results": {"notes": ["in cells 1 and 3 the two interfaces together are rich in the semiconductor's anions, as the search could choose among a face's endings and add atoms; a real contact with fewer to draw on could have another barrier", "in all of its cells the two crystals have mixed, so the interface isn't abrupt: the barrier there is that of the mixed layer found, and not of the contact's own crystal and face, and the interface energy includes the heat of that reaction, as far as this thin cell and short search let it go", "the search could add or remove atoms at the chemical potentials given, as if from a reservoir, and the interface energy includes what that gained; had the two crystals been their only source, with pure elements left over or the alloy's proportions shifted, the same cells would give −1.06 J/m², or less if those elements reacted in turn"]}, "run_times": ["structure search with the learned potential PET-MAD, 6 runs (184 to 247 atoms): 580 to 1,718 s each on 16 vCPUs (AMD EPYC, Intel Xeon).", "r²SCAN relaxation in our DFT code, 2 runs (184 to 188 atoms): 586 to 1,367 s each on 16 vCPUs (AMD EPYC, Intel Xeon).", "r²SCAN single point in our DFT code (188 atoms): 897 s on 60 vCPUs (Intel Xeon).", "r²SCAN single point in our DFT code, 2 runs (184 to 222 atoms): 216 to 264 s each on 60 vCPUs (Intel Xeon).", "r²SCAN relaxation in our DFT code (222 atoms): 425 s on 60 vCPUs (Intel Xeon)."]}